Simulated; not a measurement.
{"formula": "Zr0.5Hf0.5O2", "space_group": "P2_1/c", "property": "random alloy", "of": {"alloy": "Zr1-xHfxO2", "x": 0.5}, "method": {"name": "r²SCAN on a special quasirandom cell of 120 atoms, at 0 K and without the entropy of mixing; the gap is HSE06's without spin–orbit coupling, self-consistent on one k-point, plus what a dense mesh adds in the end members, and with degenerate band edges averaged", "program": "The DFT code, and icet 4.0 for the arrangement", "known_error": "In our tests on crystals other than halides to which it gave 4 to 6 eV, HSE06 missed 14 measured band gaps by 0.4 eV on average, nearly always too narrow, and 28 edges of absorption by as much, either way; in 15 alloys, mostly of tetrahedral semiconductors, its bowing was 0.2 eV off on average."}, "notes": ["A point with no name holds a band edge of an end member, and in the alloy may lie on a valley's slope.", "The distances are means over each shared site's 7 nearest atoms.", "The formation energy is relative to ω-Zr (lower in r²SCAN than its usual form), hcp Hf and O₂ molecules.", "Coordinates of k are in the reciprocal axes of the conventional cell."], "structure": {"cell": {"a": 5.134, "b": 5.203, "c": 5.313, "beta": 99.44}, "sites": [[{"Zr": 0.5, "Hf": 0.5}, "4e", 0.2238, 0.042, 0.2911], ["O", "4e", 0.0512, 0.7425, 0.5218], ["O", "4e", 0.4305, 0.1666, 0.6557]], "relaxed_in": "r²SCAN", "starting_structure": "one between the relaxed ZrO2 and HfO2, both begun in the structure of ZrO2, which is a measured one from the Crystallography Open Database"}, "values": {"band_gap_eV": 5.35, "band_gap_with_spin_orbit_eV": 5.35, "gap_type": "indirect", "valence_top_at": "Γ", "conduction_bottom_at": "zone-boundary point k = (0.5, 0, 0)", "least_direct_gap_eV": 5.41, "gaps_to_the_conduction_edge_at_other_points_eV": {"near k = (0.45, 0, 0.14)": 5.37}, "bowing_at_this_x_eV": 0.37, "end_members_gaps_in_this_structure_eV": {"ZrO2": 5.21, "HfO2": 5.68}, "mixing_energy_meV_per_atom": 0.5, "interaction_parameter_eV_per_shared_site": 0.006, "formation_energy_eV_per_atom": -3.771, "density_g_per_cm3": 7.92, "volume_Å3_per_atom": 11.67, "volume_above_vegards_law_percent": 0.0, "mean_nearest_neighbour_distances_Å": {"Zr–O": 2.16, "Hf–O": 2.15}}, "ground_state": {"method": "r²SCAN", "program": "dft", "energy_above_hull_meV_per_atom": 1}, "notes_on_the_results": {"notes": ["The structure is the supercell's average, in ZrO2's symmetry, and the atoms lie up to 0.02 Å from its sites. A learned potential took the relaxation's first steps, and DFT finished it.", "Another structure of this formula, one from the Materials Project in space group I4_1md, lies 37 meV per atom above the crystal."]}, "run_times": {"this_property": ["r²SCAN single point, 6 runs (12 atoms): from 11 s (280 k-points) to 52 s (72 k-points, spin-polarised) on 4 vCPUs, summing to 2.2 min.", "r²SCAN relaxation, 2 runs (12 atoms, 72 k-points): 70 s (6 steps) and 83 s (7 steps) on 4 vCPUs.", "r²SCAN relaxation (120 atoms, 2×2×2 k-mesh, 5 steps): 15 min on 16 vCPUs (AMD EPYC).", "r²SCAN single point with band energies, 3 runs: from 5 s (12 atoms, 72 k-points, bands at 148 k-points) to 2.3 min (120 atoms, 1 k-point, bands at 4 k-points) on 16 vCPUs, summing to 2.6 min.", "r²SCAN single point with band energies, 7 runs (12 atoms): from 5 s to 16 s (both of those: 72 k-points, bands at 10 k-points) on 4 vCPUs, summing to 59 s.", "The learned potential PET-MAD, relaxations of the shaken end members, with the choice of their supercell (120 atoms): 38 s on 4 vCPUs (Intel Xeon).", "HSE06 single point with band energies, 4 runs (12 atoms, bands at 4 k-points): from 52 s to 81 s (both of those: 10 k-points) on 16 vCPUs (AMD EPYC), summing to 4.2 min.", "icet and the learned potential PET-MAD, search for a special quasirandom structure, and its relaxation to start DFT from (120 atoms): 48 s on 4 vCPUs (AMD EPYC).", "r²SCAN+SOC single point with band energies, 2 runs (12 atoms, 10 k-points, bands at 4 k-points): 40 to 71 s each on 4 vCPUs (AMD EPYC).", "HSE06 single point with unfolded bands (120 atoms, 1 k-point, bands at 4 k-points): 40 min on 16 vCPUs (AMD EPYC).", "Together these used 17 vCPU-hours.", "Its runs, timed or not, include those on its pure end members."]}}